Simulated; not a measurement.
{"formula": "ScVPt2Sn2", "space_group": "Pmn2_1", "property": "surface energy and band edges", "of": {"face": "(0 0 1)", "terminations": ["half a plane of Pt, with ScVSn2 at 1.51 Å beneath it as cut", "half a plane of Pt, with Pt at 0.13 Å beneath it as cut"]}, "method": {"name": "r²SCAN on a slab", "program": "dft", "known_error": "Magnets with a gap are untested, and on ten faces of other crystals ionisation energies were on average 0.8 eV too low in r²SCAN and 0.4 eV off in HSE06, and up to 1.7 and 1.1 too low."}, "notes": ["The slab was started in the crystal's magnetic order, and no other was tried at the face.", "The band edges given are the crystal's own.", "The surface stress is rough: in our test on one face of a metal, it went from 0.8 to 1.9 N/m with the mesh and the thickness.", "The moments are sizes, for each element's outermost atoms, however deep those lie. Each is within a sphere whose radius is about 0.4 of its atom's shortest bond, so a change in that bond at the face changes the value by that alone.", "The cut leaves half of one plane on each side, and a face that ends in a whole plane can have very different values.", "The slab's two sides differ, so its energy and stress are their means, and any pair of numbers is in the order of the terminations.", "The slab's atoms weren't shaken in DFT, so any distortion that orders the orbitals at the face may have been missed. In our tests with a U on six faces whose ions have a choice of orbitals, shaking lowered two surface energies, by 12 and 23%.", "The slab is bare and stoichiometric. A learned potential (PET-OMat) chose its cut and starting positions, from which r²SCAN relaxed it, with its middle held. A reconstruction may have been missed.", "The values leave out spin–orbit coupling.", "The remaining notes are on the crystal's structure and ground state.", "In an intermetallic compound, boride, carbide or silicide of a transition metal, the gap in r²SCAN can be too wide as well as too narrow.", "r²SCAN can choose the wrong magnetic order, or give one to a crystal that really has none."], "caution": "Some of these results are doubtful; see the notes after them.", "structure": {"cell": {"a": 4.424, "b": 8.802, "c": 6.247}, "sites": [["Sc", "2a", 0, 0.1239, 0], ["V", "2a", 0, 0.625, 0.0097], ["Pt", "2a", 0, 0.3842, 0.2646], ["Pt", "2a", 0, 0.8624, 0.2436], ["Sn", "2a", 0, 0.1262, 0.4949], ["Sn", "2a", 0, 0.624, 0.5198]], "relaxed_in": "r²SCAN", "starting_structure": "a calculated one from the Open Quantum Materials Database", "slab": {"atoms": 144, "thickness_A": 18.7, "surface_cell": {"a": 8.85, "b": 17.6, "gamma": 90.0}}}, "values": {"mean_surface_energy_J_per_m2": 1.63, "ionisation_energy_eV": [4.2, 4.4], "electron_affinity_eV": [3.83, 4.04], "work_function_eV": [4.09, 4.29], "mean_tensile_surface_stress_averaged_over_directions_N_per_m": 1.0, "outer_atoms_move_out_from_slab_middle_A": [{"Pt": -0.36}, {"Pt": -0.28}], "moment_within_spheres_of_topmost_atoms_μB": [{"V": 1.89}, {"V": {"least": 1.76, "greatest": 2.18}}], "their_moment_within_spheres_in_the_crystal_μB": [{"V": 1.45}, {"V": 1.45}]}, "ground_state": {"method": "r²SCAN", "program": "dft", "energy_above_hull_meV_per_atom": 0, "magnetic_order": "antiferromagnetic"}, "notes_on_the_results": {"notes": ["The slab has no gap. That may be because its faces have states of their own or charge passes between them, but also because its d or f electrons have filled other orbitals than in the crystal, so all its values are doubtful.", "HSE06 wasn't run on this slab, and so gives no band edges, but it gives the crystal a gap of 0.19 eV.", "The cut breaks 10.3 Pt–Sn (2.65 to 2.80 Å), 6.4 Sc–Pt (2.73 to 2.83 Å), 5.1 Sc–Sn (3.09 to 3.16 Å), 5.1 V–Sn (3.06 to 3.19 Å) and 1.3 V–Pt (2.65 Å) bonds per nm², besides 2.6 V–Pt (2.69 to 2.70 Å) contacts, for the two new faces together.", "Another cut of this face gives 1.65 J/m², as the mean of its two sides.", "The remaining notes are on the crystal's structure and ground state.", "In its magnetic order, a distortion shifts atoms by up to 0.01 Å, which is averaged out in the structure that is given.", "The ground state's band edges weren't searched for again with spin–orbit coupling, so its gap with that may be too wide."]}, "run_times": {"this_property": ["The learned potential PET-OMat, first guess at the structure, which DFT may not use (24 atoms): 8 s on 4 vCPUs (AMD EPYC).", "The learned potential PET-OMat, screening and relaxations of candidate slabs, 5 runs: from 95 s (at most 96 atoms, 1 face) to 3.7 min (at most 96 atoms, 12 faces) on 16 vCPUs, summing to 11 min.", "r²SCAN relaxation in a fixed cell, 10 runs (spin-polarised, cell with vacuum): from 79 s (48 atoms, 9 k-points, 5 steps) to 24 min (96 atoms, 6 k-points, 5 steps) on 16 vCPUs, summing to 68 min.", "r²SCAN relaxation in a fixed cell, 7 runs (spin-polarised, cell with vacuum): from 9.2 min (72 atoms, 20 k-points, 4 steps) to 30 min (144 atoms, 15 k-points, 6 steps) on 32 vCPUs (Intel Xeon), summing to 1.8 h.", "r²SCAN single point, 25 runs (spin-polarised): from 40 s (48 atoms, 9 k-points, cell with vacuum) to 22 min (72 atoms, 35 k-points, cell with vacuum) on 16 vCPUs (Intel Xeon), summing to 2.9 h.", "r²SCAN single point, 8 runs (spin-polarised, cell with vacuum): from 12 min (144 atoms, 8 k-points) to 27 min (144 atoms, 28 k-points) on 32 vCPUs (Intel Xeon), summing to 2.6 h.", "HSE06 single point with band energies (24 atoms, 20 k-points, bands at 3 k-points, spin-polarised): 2.9 min on 32 vCPUs (Intel Xeon).", "HSE06 single point (24 atoms, 20 k-points, spin-polarised): 39 min on 16 vCPUs (AMD EPYC).", "r²SCAN single point with band energies, 3 runs (spin-polarised): from 38 s (24 atoms, 20 k-points, bands at 1 k-point) to 10 min (72 atoms, 16 k-points, bands at 20 k-points, cell with vacuum) on 16 vCPUs (Intel Xeon), summing to 12 min.", "r²SCAN single point with band energies (96 atoms, 35 k-points, bands at 17 k-points, spin-polarised, cell with vacuum): 18 min on 32 vCPUs (Intel Xeon).", "HSE06 single point, 5 runs (spin-polarised, cell with vacuum): from 10 min (48 atoms, 9 k-points) to 28 min (72 atoms, 6 k-points) on 32 vCPUs (Intel Xeon), summing to 1.7 h.", "Together these used 287 vCPU-hours.", "These runs were for 6 cuts of its faces together."]}}